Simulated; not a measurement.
{"formula": "Na2SeO3", "space_group": "P2_1/c", "property": "electronic permittivity and Born charges", "method": {"name": "HSE06 perturbation theory, with the ions held, on the structure from r²SCAN", "program": "dft", "known_error": "In our tests of HSE06 on 19 crystals without moments, the electronic permittivity was typically 2% from the measured one, and at worst 35% too low."}, "notes": ["The indices and the reflectance, at normal incidence, hold well below the gap and above the vibrations, and the polarisability is by Clausius and Mossotti's relation. A single permittivity is a mean over directions, and the single index and the reflectance follow from the mean electronic permittivity. The principal indices are listed lowest first, and the birefringence is their spread.", "Tensors have x along a and y in the plane of a and b, and a Born tensor is that of the atom at its site's listed position, with a row for each direction of the field. An element's sites are numbered in the structure's order.", "The structure's stability wasn't tested in HSE06.", "The remaining notes are on the crystal's structure and ground state.", "The gap in r²SCAN is typically 20 to 30% too narrow, by our tests."], "caution": "Some of these results are doubtful; see the notes after them.", "values": {"electronic_permittivity": 2.68, "refractive_index": 1.64, "principal_refractive_indices": [1.572, 1.661, 1.672], "birefringence": 0.1, "reflectance_below_the_gap": 0.058, "electronic_polarisability_Å3_per_formula_unit": 7.05, "electronic_permittivity_tensor": [[2.66, 0, -0.16], [0, 2.76, 0], [-0.16, 0, 2.6]], "born_charges_e": [{"site": "Na1", "mean": 1.05, "tensor": [[1.05, -0.03, 0.02], [-0.01, 0.99, 0.04], [0, -0.01, 1.1]]}, {"site": "Na2", "mean": 1.14, "tensor": [[1.12, 0.01, 0.01], [0, 1.24, -0.07], [0, 0.02, 1.05]]}, {"site": "Se", "mean": 2.35, "tensor": [[2.27, -0.05, -0.61], [-0.14, 2.69, -0.04], [-0.64, 0.08, 2.09]]}, {"site": "O1", "mean": -1.55, "tensor": [[-1.1, 0.36, 0.38], [0.14, -1.88, -0.79], [0.08, -0.57, -1.65]]}, {"site": "O2", "mean": -1.48, "tensor": [[-1.05, 0.26, 0.21], [-0.01, -1.97, -0.78], [-0.02, -0.39, -1.41]]}, {"site": "O3", "mean": -1.51, "tensor": [[-2.27, 0.08, 0], [0.01, -1.08, 0.05], [0.57, 0.06, -1.17]]}]}, "structure": {"cell": {"a": 4.865, "b": 9.942, "c": 6.816, "beta": 91.17}, "sites": [["Na", "4e", 0.2395, 0.087, 0.1497], ["Na", "4e", 0.2576, 0.7468, 0.0884], ["Se", "4e", 0.2761, 0.0836, 0.6872], ["O", "4e", 0.2181, 0.21, 0.8526], ["O", "4e", 0.2531, 0.558, 0.3302], ["O", "4e", 0.3779, 0.5995, 0.837]], "relaxed_in": "r²SCAN", "starting_structure": "a measured one from the Crystallography Open Database"}, "ground_state": {"method": "r²SCAN", "program": "dft", "energy_above_hull_meV_per_atom": 0, "magnetic_order": "none"}, "notes_on_the_results": {"notes": ["Those differ slightly, which adds to the error of any difference between the runs, and can by itself fail a check.", "The field's k-mesh was a little too coarse. So HSE06's response is corrected by two thirds of the change that r²SCAN shows from that mesh to a converged one, since HSE06's electronic permittivity changed by about that share in our tests. Uncorrected, the mean electronic permittivity is 2.67."]}, "run_times": {"this_property": ["HSE06 single point (24 atoms, 12 k-points): 14 s on 16 vCPUs (Intel Xeon).", "HSE06 DFPT permittivity and Born charges with their ground state (24 atoms, 12 k-points): 20 min on 16 vCPUs (Intel Xeon).", "r²SCAN DFPT permittivity and Born charges with their ground state (24 atoms, 12 k-points): 1.7 min on 16 vCPUs (Intel Xeon).", "r²SCAN DFPT permittivity and Born charges with their ground state (24 atoms, 36 k-points, further k-points of its own for the field's response): 21 s on 16 vCPUs (Intel Xeon).", "Together these used 6.0 vCPU-hours."]}}